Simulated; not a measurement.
{"formula": "KNaPbCl6", "space_group": "P-31c", "property": "relaxed structure and formation energy", "method": {"name": "r²SCAN+rVV10", "program": "dft"}, "notes": ["A learned potential took the relaxation's first steps, and DFT finished it. No distortion of lower symmetry was looked for, except any that an order of spins or orbitals brings, so the crystal may be unstable against one.", "The values with spin–orbit coupling rest on a further run, with no atom moved. All the others leave it out. In our tests on four compounds of Pb, formation energies lay 0.12 eV per atom below measured enthalpies on average without the coupling, and 0.03 below with it.", "The hull is built from a list of measured and predicted phases of these elements, in the same method. Most of those were relaxed by a learned potential and then loosely by DFT, which in a few left the potential's cell as it was.", "Without spin–orbit coupling, which lowers free atoms of Tl, Pb, Bi and Po, the cohesive energy is too high.", "The formation energy is relative to bcc K, bcc Na, fcc Pb and Cl₂ molecules.", "Our list of phases has no other structure of this formula, so none was compared.", "The gap of a halide in r²SCAN+rVV10 is typically 25 to 35% too narrow, by our tests."], "values": {"formation_energy_eV_per_atom": -1.506, "energy_above_hull_meV_per_atom": 37, "cohesive_energy_eV_per_atom": 2.95, "band_gap_eV": 2.17, "gap_is_direct": false, "least_direct_gap_eV": 2.19, "density_g_per_cm3": 2.99, "volume_Å3_per_atom": 29.73, "magnetic_order": "none", "formation_energy_with_spin_orbit_eV_per_atom": -1.482, "band_gap_with_spin_orbit_eV": 2.19, "least_direct_gap_with_spin_orbit_eV": 2.19, "dimensions_of_bonding": 3, "is_polar": false, "nearest_neighbours_Å": {"Pb–Cl": 2.55, "Na–Cl": 2.77, "K–Cl": 3.09}, "neighbours": {"K": "6 Cl at 3.09 Å [KCl₆ octahedron]", "Na": "6 Cl at 2.77 Å [NaCl₆ octahedron, angles 78 to 95°]", "Pb": "6 Cl at 2.55 Å [PbCl₆ octahedron, angles 86 to 95°]", "Cl": "1 Pb at 2.55 Å, 1 Na at 2.77 Å and 1 K at 3.09 Å"}, "lowest_mixture_of_other_formulas": [{"formula": "K2PbCl6", "space_group": "P2_1/c", "share_of_atoms": 0.5, "formation_energy_eV_per_atom": -1.598, "structure_is_from": "the Materials Project"}, {"formula": "NaCl", "space_group": "Fm-3m", "share_of_atoms": 0.222, "formation_energy_eV_per_atom": -2.147, "structure_is_from": "the Materials Project"}, {"formula": "PbCl2", "space_group": "Pnma", "share_of_atoms": 0.167, "formation_energy_eV_per_atom": -1.464, "structure_is_from": "the Materials Project"}, {"formula": "Cl2", "space_group": "Cmce", "share_of_atoms": 0.111, "formation_energy_eV_per_atom": -0.207, "structure_is_from": "the Materials Project"}], "energy_above_that_mixture_meV_per_atom": 37}, "structure": {"cell": {"a": 6.946, "c": 12.809}, "sites": [["K", "2b", 0, 0, 0], ["Na", "2c", "1/3", "2/3", 0.25], ["Pb", "2d", "2/3", "1/3", 0.25], ["Cl", "12i", 0.0241, 0.3803, 0.6345]], "relaxed_in": "r²SCAN+rVV10", "before_relaxation": {"source": "a calculated one from the Alexandria database", "space_group": "P-31c", "cell": {"a": 7.118, "c": 13.347}, "sites": [["K", "2b", 0, 0, 0], ["Na", "2c", "1/3", "2/3", 0.25], ["Pb", "2d", "2/3", "1/3", 0.25], ["Cl", "12i", 0.0274, 0.3822, 0.6383]]}}, "notes_on_the_results": {"notes": ["Through its 6 Cl, Na shares edges with 3 Pb. Through its 6 Cl, Pb shares edges with 3 Na. That count leaves out K.", "No moments survive from a start with parallel spins.", "The band gap is indirect, from M to Γ. The least direct gap lies at Γ."], "on_the_method": {"known_error": "On compounds with a large volume per atom in our tests, it missed measured formation enthalpies by 0.06 eV per atom and volumes by 1.7% on average. Its competing phases and elements may have used any of our builds. Put on one zero, their energies agreed within 0.13 meV per atom in nine of ten, but about one magnetic run in fifty ended in another state."}}, "run_times": {"relaxation_and_ground_state": ["The learned potential PET-MAD, first guess at the structure, which DFT may not use (18 atoms): 13 s on 4 vCPUs (AMD EPYC).", "r²SCAN+rVV10 single point, 3 runs (18 atoms): from 10 s (18 k-points) to 21 s (32 k-points, spin-polarised) on 4 vCPUs (Intel Xeon), summing to 48 s.", "r²SCAN+rVV10 relaxation (18 atoms, 32 k-points, 6 steps): 12 s on 16 vCPUs (Intel Xeon).", "r²SCAN+rVV10 single point with band energies, 2 runs (18 atoms, 32 k-points): 9 s (bands at 15 k-points) and 17 s (bands at 25 k-points) on 16 vCPUs (Intel Xeon).", "r²SCAN+rVV10+SOC single point with band energies (18 atoms, 18 k-points, bands at 9 k-points): 21 s on 16 vCPUs (Intel Xeon).", "Together these used 20 vCPU-minutes."]}}